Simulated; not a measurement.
{"title": "The residual resistivity of WC (WC type) with vacancies on sites of C, 11.8 for each 100 of all its sites, which is 24% of its C sites", "composition, at.%": {"W": 56.7, "C": 43.3}, "the perfect crystal": "WC (WC type), P-6m2 (187)", "series": ["The residual resistivity of WC (WC type) with vacancies on sites of C", "The residual resistivity of WC (WC type) with defects, about 12 for each 100 of all the crystal's sites", "The residual resistivity of carbides with vacancies on sites of C, about 12 for each 100 of all the crystal's sites"], "method": "The Kubo–Greenwood formula, summed by our own script on the levels and velocities of plane-wave PAW DFT in VASP 6.6.1, in r²SCAN, PBEsol and LDA, all on structures that PBEsol relaxed at 520 eV on 2×2×2 k-points. Each method has one self-consistent run on each cell, on 8 other inequivalent k-points, at 400 eV, with a Gaussian smearing of 0.1 eV and the PBE PAW datasets C and W. The runs have no spin, and no moments were tried. A periodic cell conducts perfectly by itself, so each one's conductivity, as a mean over directions, was summed with an added scattering rate η of 0.1 to 0.5 eV (a Lorentzian's half width), and fitted to 1/(ρ + aη) + cη. The result is the cells' mean ρ, and the extrapolation is our own. The atoms are at rest, so it leaves out phonons, as well as grain boundaries, surfaces, spin–orbit coupling and localisation beyond the cell.", "structures found by": "Three supercells of different shapes each had 102 W and 102 C sites. In each, 24 random C atoms were taken out. Each cell was shaken and relaxed on the learned potential PET-MAD, and PBEsol then relaxed its atoms and its cell. The disorder is frozen in, and wasn't annealed. We didn't calculate whether the crystal would hold so much, or would hold it in this form, so a real film may instead have other defects, clusters or a second phase.", "our tests": "We compared about 680 of our results with about 3 defects for each 100 sites, in PBEsol, with the dilute limit by another method and program, which they needn't match exactly. In hosts with ample carriers, about 530 defects with no spin gave a median of 0.99 times that limit, with four fifths between 0.78 and 1.22 times, and all between 0.3 and 2.5. Another 70 weak scatterers, whose limit is under 5 µΩ·cm, gave 0.8 to 2.3 times, and 34 that were run with spin 0.2 to 1.9. In semimetals and other hosts with few carriers, 46 gave 0.1 to 3.3 times. That leaves out the cases that we call unresolved and ten whose guests lay in another place, and no larger amount was compared. The functionals share these errors, so their spread is no bound on them.", "lab check": "This method narrowly passed its lab check on crystals. r²SCAN (or PBEsol, for three with moments) was off by a factor of 1.32 on average, where our limit for passing is 1.35, against the measured residual resistivities of 21 crystals with 2 to 26% of vacancies or solutes. It gave 0.6 to 1.3 times the measured value, but 3.5 times for one nitride whose perfect crystal is unstable. It put in the right order all ten pairs that differ only in amount, and whose measured values differ by over 20%. None had interstitials or exchanged atoms, and none was of NiAl, TiN, Ru, Mo, Rh or Ir.", "results": {"r²SCAN": {"the residual resistivity, in µΩ·cm": 171, "the same from each cell alone, µΩ·cm": [166, 168, 179], "the same from η of 0.2 to 0.6 eV, µΩ·cm": 182, "the same for the perfect crystal, which should give zero, µΩ·cm": 1.4, "states at the Fermi level, per eV and atom": 0.35, "the perfect crystal's states there": 0.12}, "PBEsol": {"the residual resistivity, in µΩ·cm": 164, "the same from each cell alone, µΩ·cm": [159, 162, 173], "the same from η of 0.2 to 0.6 eV, µΩ·cm": 174, "the same for the perfect crystal, which should give zero, µΩ·cm": 1.1, "states at the Fermi level, per eV and atom": 0.39, "the perfect crystal's states there": 0.15}, "LDA": {"the residual resistivity, in µΩ·cm": 161, "the same from each cell alone, µΩ·cm": [155, 159, 169], "the same from η of 0.2 to 0.6 eV, µΩ·cm": 171, "the same for the perfect crystal, which should give zero, µΩ·cm": 0.9, "states at the Fermi level, per eV and atom": 0.39, "the perfect crystal's states there": 0.16}}, "the methods' range, as % of their mean": 6, "the resistivity over the number of defects for each 100 of all the sites, µΩ·cm": {"r²SCAN": 15, "PBEsol": 14, "LDA": 14}, "each element's rough share of the states at the Fermi level within the atoms' spheres, in r²SCAN, %": {"W": 94, "C": 6}, "the relaxed cells, in PBEsol": {"density, g/cm³": 15.9, "the perfect crystal's density, g/cm³": 15.8, "swelling over the perfect crystal with as many sites, % by volume (unsure by 0.5 points or more)": -2.2, "the largest principal strain of any cell against the perfect crystal, at equal volumes, % (unsure by up to 2 points)": 2.1, "rms move of the atoms from their sites, Å": 0.13, "shortest and typical distance from an atom of the first element to the nearest of the second, Å": {"C–C": [2.7, 2.81], "C–W": [2.09, 2.15], "W–W": [2.62, 2.79]}}, "the first cell": {"vectors, Å": [[8.628, -0.005, -8.499], [5.716, 9.947, 5.635], [7.137, -7.449, 8.441]], "atoms, Å": [["C", 15.79, -5.78, 1.4], ["C", 14.35, -3.27, -1.43], ["C", 4.28, -0.83, 4.17], ["C", 9.99, -5.75, 7.02], ["C", 11.43, 1.71, -4.26], ["C", 8.6, -3.3, 4.19], ["C", 17.2, -3.26, 1.44], ["C", 7.08, -0.88, 1.36], ["C", 7.14, -0.85, 7.05], ["C", 12.88, -5.76, 4.17], ["C", 5.74, 1.63, -1.47], ["C", 5.68, 1.64, 1.39], ["C", 5.75, 1.64, 4.19], ["C", 14.36, 1.6, -1.47], ["C", 4.29, 4.14, 1.41], ["C", 4.24, 4.19, 4.23], ["C", 11.46, -3.31, 1.37], ["C", 11.51, -3.28, 4.17], ["C", 11.45, -3.28, 6.99], ["C", 10.03, -0.86, -1.49], ["C", 9.99, -0.82, 1.33], ["C", 10.05, -0.79, 4.15], ["C", 10.05, -0.84, 6.99], ["C", 10.03, -0.76, 9.81], ["C", 8.61, 1.73, -4.23], ["C", 8.62, 1.62, -1.42], ["C", 8.61, 1.66, 1.4], ["C", 8.57, 1.63, 4.2], ["C", 8.62, 1.65, 7.06], ["C", 7.23, 4.09, -1.3], ["C", 7.14, 4.16, 4.26], ["C", 7.14, 4.11, 7.08], ["C", 12.85, -0.85, 9.81], ["C", 5.7, 6.67, 4.18], ["C", 14.39, 6.63, -1.47], ["C", 14.32, -3.26, 1.45], ["C", 12.86, -0.78, 1.38], ["C", 12.94, -0.89, 7.01], ["C", 11.51, 1.57, -1.48], ["C", 11.46, 1.71, 4.12], ["C", 11.56, 1.65, 7.0], ["C", 20.06, 1.68, 4.18], ["C", 10.05, 4.08, -1.21], ["C", 9.98, 4.15, 4.3], ["C", 10.06, 4.09, 7.09], ["C", 10.03, 4.08, 9.86], ["C", 8.69, 6.66, 6.97], ["C", 11.51, -3.32, -4.31], ["C", 7.17, 9.17, 4.17], ["C", 1.51, -0.8, 1.37], ["C", 15.71, -0.79, 1.45], ["C", 15.62, -0.78, 4.32], ["C", 14.27, 1.69, 1.4], ["C", 12.92, 4.11, -1.43], ["C", 12.83, 4.18, 4.18], ["C", 12.91, 4.05, 7.07], ["C", 12.91, 4.1, 9.88], ["C", 7.16, -5.71, 7.09], ["C", 11.54, 6.54, -1.5], ["C", 11.4, 6.63, 1.34], ["C", 5.74, -3.32, 4.21], ["C", 9.95, 9.2, 1.21], ["C", 4.23, -0.86, -1.61], ["C", 17.16, 1.71, 4.14], ["C", 17.22, 1.59, 6.92], ["C", 15.75, 4.14, 1.37], ["C", 15.72, 4.17, 4.16], ["C", 15.74, 4.08, 7.03], ["C", 14.33, 6.63, 1.34], ["C", 8.54, -3.3, -1.45], ["C", 8.55, -3.36, 1.38], ["C", 12.94, 9.1, -1.46], ["C", 7.16, -0.83, -4.3], ["C", 7.11, -0.88, -1.47], ["C", 18.62, 4.18, 4.19], ["C", 12.9, -5.78, 1.36], ["C", 11.49, -3.29, -1.47], ["C", 10.05, -0.82, -4.3], ["W", 0.03, 0.02, 0.01], ["W", 5.72, -4.94, 5.65], ["W", 4.34, -2.48, 2.76], ["W", 9.97, -7.31, 5.48], ["W", 2.91, -0.04, -0.11], ["W", 2.86, 0.07, 2.81], ["W", 8.64, -5.04, 2.83], ["W", 8.56, -4.88, 5.69], ["W", 8.61, -4.96, 8.53], ["W", 7.06, -2.54, -0.04], ["W", 7.15, -2.53, 2.79], ["W", 7.17, -2.49, 5.64], ["W", 18.6, 2.5, 8.36], ["W", 5.7, 0.0, -2.92], ["W", 5.66, -0.07, -0.08], ["W", 5.7, 0.03, 2.78], ["W", 5.72, -0.02, 5.62], ["W", 4.31, 2.48, -0.05], ["W", 4.28, 2.51, 2.82], ["W", 10.02, -2.36, 11.26], ["W", 11.46, -4.97, -0.05], ["W", 11.45, -4.97, 2.76], ["W", 11.44, -4.93, 5.6], ["W", 10.04, -2.49, -2.89], ["W", 10.0, -2.51, -0.06], ["W", 10.01, -2.48, 2.76], ["W", 10.06, -2.45, 5.55], ["W", 9.99, -2.48, 8.45], ["W", 8.63, 0.01, -5.68], ["W", 8.59, 0.0, -2.87], ["W", 8.55, -0.05, -0.05], ["W", 8.54, 0.0, 2.75], ["W", 8.59, -0.01, 5.63], ["W", 8.59, -0.02, 8.43], ["W", 7.2, 2.52, -2.81], ["W", 7.16, 2.4, -0.03], ["W", 7.16, 2.54, 2.79], ["W", 7.16, 2.46, 5.63], ["W", 5.72, 4.92, -0.02], ["W", 5.74, 5.01, 2.82], ["W", 5.71, 4.98, 5.64], ["W", 14.35, -4.93, -0.02], ["W", 14.32, -4.95, 2.78], ["W", 12.93, -2.47, -2.91], ["W", 12.9, -2.46, -0.02], ["W", 12.85, -2.42, 2.75], ["W", 13.0, -2.51, 5.61], ["W", 11.47, -0.01, -2.92], ["W", 11.48, -0.08, -0.1], ["W", 11.38, 0.12, 2.67], ["W", 11.56, 0.0, 5.53], ["W", 11.5, -0.03, 8.36], ["W", 11.43, 0.1, 11.19], ["W", 10.02, 2.56, -5.61], ["W", 10.03, 2.52, -2.78], ["W", 10.13, 2.34, 0.02], ["W", 9.93, 2.62, 2.82], ["W", 10.05, 2.46, 5.62], ["W", 10.09, 2.42, 8.43], ["W", 8.64, 5.29, -2.29], ["W", 8.65, 4.67, 0.44], ["W", 8.57, 5.26, 3.1], ["W", 8.58, 4.91, 5.71], ["W", 8.61, 4.95, 8.46], ["W", 7.03, 7.62, 2.69], ["W", 7.19, 7.47, 5.59], ["W", 15.76, -2.46, 0.03], ["W", 15.74, -2.4, 2.94], ["W", 14.35, 0.0, 0.01], ["W", 14.21, 0.06, 2.87], ["W", 14.44, 0.22, 5.9], ["W", 14.51, -0.39, 8.49], ["W", 12.92, 2.47, -2.88], ["W", 12.93, 2.42, -0.12], ["W", 12.67, 2.73, 2.56], ["W", 12.93, 2.45, 5.52], ["W", 12.98, 2.38, 8.53], ["W", 12.82, 2.56, 11.32], ["W", 11.42, 4.85, -2.8], ["W", 11.54, 4.89, 0.09], ["W", 11.3, 5.18, 2.94], ["W", 11.45, 4.95, 5.68], ["W", 11.49, 4.92, 8.5], ["W", 10.06, 7.37, -0.21], ["W", 9.79, 7.54, 2.51], ["W", 9.97, 7.29, 5.22], ["W", 17.15, 0.08, 2.74], ["W", 17.31, 0.0, 5.46], ["W", 15.79, 2.46, -0.03], ["W", 15.67, 2.51, 2.79], ["W", 15.79, 2.5, 5.55], ["W", 15.61, 2.22, 8.22], ["W", 14.35, 4.96, -0.05], ["W", 14.27, 4.99, 2.78], ["W", 14.29, 4.95, 5.61], ["W", 12.94, 7.45, -2.88], ["W", 12.9, 7.43, -0.07], ["W", 12.84, 7.46, 2.73], ["W", 18.6, 2.51, 2.81], ["W", 18.64, 2.5, 5.57], ["W", 17.19, 4.98, 2.77], ["W", 15.81, 7.46, -0.09]]}, "run_times": ["relaxations with the learned potential PET-MAD, and not DFT, 4 runs (180 to 204 atoms): 20 to 68 s each on 4 vCPUs (Intel Xeon).", "PBEsol relaxation, in VASP, 4 runs (180 to 204 atoms): 679 to 2,865 s each on 32 vCPUs (AMD EPYC).", "r²SCAN single point with optical matrix elements, in VASP, 6 runs (180 to 204 atoms): 986 to 2,068 s each on 32 vCPUs (AMD EPYC, Intel Xeon).", "PBEsol single point with optical matrix elements, in VASP, 6 runs (180 to 204 atoms): 882 to 1,366 s each on 32 vCPUs (AMD EPYC, Intel Xeon).", "LDA single point with optical matrix elements, in VASP, 6 runs (180 to 204 atoms): 912 to 1,107 s each on 32 vCPUs (AMD EPYC, Intel Xeon)."]}